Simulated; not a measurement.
{"fragment": "SiHF2", "formula": "SiHF2", "face": "Mo₅Si₃(110)", "about": "Part of a network of reactions for the thermal atomic layer deposition of Mo5Si3 on itself. The slab was cut from the crystal at rev-vdW-DF2's lattice (a = 9.661, c = 4.905 Å), and is 6.8 Å thick, with its lowest 39% of atoms held and Si outermost. In rev-vdW-DF2 it had the lowest surface energy of 18 endings of 3 low-index faces that aren't polar, each in its smallest cell, at chemical potentials midway between those of the film's equilibria with its two neighbouring solids. In rev-vdW-DF2's tests of this slab with Cl, CO and an adatom, a finer k-mesh than the energies' moved an energy of adsorption by up to 0.01 eV (0.7%), a wider cell (where the site was the same) by 0.010 eV (0.5%), and more held layers by 0.11 eV (5.8%), where the percentages are of those energies' mean size.", "method": "Plane-wave PAW DFT. rev-vdW-DF2 made the structures and vibrations, from starts that learned potentials proposed, and r²SCAN+rVV10, optB88-vdW and RPBE are single points on those structures. optB88-vdW is close kin to rev-vdW-DF2, so their agreement shows little, and RPBE has no dispersion, so it binds large fragments too weakly. A star marks what is adsorbed. Each fragment is alone in its cell on a clean face, where a film that grows is crowded and rough. Energies are electronic, with no zero-point energy unless they say so. The slab is Mo30Si24, with its lowest 21 atoms held, in a cell of 1.01 nm² by 22.5 Å, with a dipole correction. Its k-mesh is 2×2 shifted for structures and 3×3 for energies, which are extrapolated from a Gaussian smearing of 0.2 eV. Each energy had a search for lower electronic states. rev-vdW-DF2's also tested for a magnet, and the other methods have spin only where it found one. Free molecules and solids were relaxed in rev-vdW-DF2 too, in cells and meshes of their own, and each method has one cutoff for them and the slab. Atoms count as bonded within 1.22 times the sum of their covalent radii plus 0.1 Å, and hollows of different stacking aren't told apart. Wavenumbers are with the slab held still, so by the reduced mass the stretch of a bond to one of its atoms is too low, by up to about half where that atom is much the lighter.", "search": "The learned potential PET-MAD relaxed 112 starts, which were made by docking it at random sites. It then tried 64 changes to the lowest. Another learned potential relaxed 144 more starts. DFT relaxed 2 of the proposed structures.", "known_errors": ["Against 9 binding energies of H, O and small molecules on Ru, Rh and Ir, derived from measurements, the mean absolute error was 0.33 eV (29% of the mean size) in rev-vdW-DF2, 0.49 (43%) in r²SCAN+rVV10, 0.33 (29%) in optB88-vdW and 0.29 (25%) in RPBE. In rev-vdW-DF2, all of them were too strong. RPBE's error is mostly that of NH₃ and two alkanes, which it binds too weakly or not at all. In rev-vdW-DF2, 7 differences between them of over 0.2 eV (0.61 on average) were 25% off, and 100% had the right sign. So rev-vdW-DF2 missed our pass mark (0.2 eV and 25%, with differences under 50% off and 85% right in sign). Trends between faces are barely tested. No measured case had a halogen, a precursor or a large ligand, or was on Mo or a compound.", "A random 75 early fragments were searched again, about three times as hard and from another seed. In rev-vdW-DF2 that found a state over 0.1 eV lower (3% of a mean formation energy) in 6 of them, by at most 0.8 eV. The larger ones among them had had about 50 to 65 starts on PET-MAD, where later ones have 112."], "first_starts_that_became_something_else_on_PET-MAD": {"SiF2* + H*": 12, "SiHF* + F*": 5}, "formation_energy_eV": {"reaction": "2 HF(g) + SiH4(g) → SiHF2* + 2.5 H2(g)", "rev-vdW-DF2": -3.81, "r²SCAN+rVV10": -4.05, "optB88-vdW": -3.88, "RPBE": -3.04, "range": "1.01 eV, 27% of their mean size (0.24 eV without RPBE)", "signs": "agree"}, "in_rev-vdW-DF2": {"bonded": "Si to 2 Mo; H to 1 Mo", "bonds_to_the_slab_Å": {"Si2–Mo(s)": [2.42, 2.7], "H3–Mo(s)": [1.81]}, "own_bonds_Å": {"F1–Si2": 1.61, "Si2–H3": 1.66, "Si2–F4": 1.61}, "bader_charge_e": -0.31, "bader_charges_e": {"F1": -0.86, "Si2": 1.95, "H3": -0.56, "F4": -0.86}, "work_function_eV": {"clean": 4.92, "with_it": 5.33}, "d_band_centre_of_the_bonded_atoms_when_clean_eV": -0.32, "largest_move_of_a_slab_atom_Å": 0.23, "wavenumbers_cm-1": "42 104 109 172 192 300 369 541 811 843 1362 1591", "poses_and_their_eV_above_it_on_the_structures_mesh": [["Si to 2 Mo; H to 1 Mo", 0.0], ["F to 1 Mo; Si to 2 Mo", 0.6]], "structure_Å": "F1 0.00 0.00 2.30; Si2 0.91 -0.87 1.29; H3 -0.21 -2.07 1.02; F4 1.84 -1.72 2.30; Mo(s) 1.64 -0.08 -0.88; Mo(s) -0.26 -2.13 -0.79"}, "run_times": ["a search for a fragment's poses with the learned potential PET-MAD (58 atoms): 401 s on 16 vCPUs (AMD EPYC).", "relaxations with a learned potential, and not DFT (58 atoms): 11 s on one shared H100.", "rev-vdW-DF2 relaxation of a slab, 3 runs (54 to 58 atoms): 20 to 53 s each on 16 vCPUs (AMD EPYC, Intel Xeon).", "rev-vdW-DF2 single point on a slab, with a search for lower electronic states, 3 runs (54 to 58 atoms): 14 to 444 s each on 16 vCPUs (AMD EPYC, Intel Xeon).", "r²SCAN+rVV10 single point on a slab, with a search for lower electronic states, 2 runs (54 to 58 atoms): 105 to 147 s each on 16 vCPUs (Intel Xeon).", "optB88-vdW single point on a slab, with a search for lower electronic states, 2 runs (54 to 58 atoms): 19 to 28 s each on 16 vCPUs (AMD EPYC).", "RPBE single point on a slab, with a search for lower electronic states, 2 runs (54 to 58 atoms): 16 to 30 s each on 16 vCPUs (AMD EPYC).", "rev-vdW-DF2 force constants of an adsorbate by finite differences in the DFT code (58 atoms): 406 s on 16 vCPUs (AMD EPYC)."]}